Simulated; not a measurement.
{"formula": "RaCuCmSe3", "space_group": "Cmcm", "property": "electric field gradients and quadrupole couplings", "method": {"name": "r²SCAN+rVV10", "program": "dft", "known_error": "In our tests on 74 crystals, none a known magnet or with a U, 83 quadrupole couplings lay typically 10% from the measured ones, but small ones can be far off, and in four salts with nearly degenerate d orbitals Fe's Mössbauer splittings were mostly 1.6 to 3 times too large."}, "notes": ["The gradients are for atoms at rest. Vzz is the tensor's principal value of largest size. A coupling is the size of eQVzz/h, for the isotope's tabulated quadrupole moment Q (Stone, IAEA, INDC(NDS)-0833, 2021). A site's number counts its element's sites in the structure's order.", "Spin–orbit coupling is left out, which can move the gradients at and beside Cm. In our tests it moved some heavy elements' by next to nothing, and Bi's in Bi₂Se₃ by over half.", "We haven't compared a gradient at Ra with measurement, so the known error doesn't cover it.", "The gradients are those of the magnetic state, whose order, uneven filling of the orbitals or slight distortion can give a site a gradient or an asymmetry that the structure's symmetry forbids. Where it makes a site's atoms differ, the largest is given. An NQR line leaves out the hyperfine field of that order, which would split it.", "The remaining notes are on the crystal's structure and ground state.", "Nearly all the compounds of Cm and Ra from which the hull is built are copies of like elements' compounds, so a missing competing phase is likelier than usual.", "The gap in r²SCAN+rVV10 is typically 20 to 30% too narrow, by our tests.", "With spin–orbit coupling a gap in r²SCAN+rVV10 is usually too narrow, so it needn't be nearer the real one than the gap without.", "r²SCAN+rVV10 can choose the wrong magnetic order, or give one to a crystal that really has none."], "caution": "Some of these results are doubtful; see the notes after them.", "values": {"sites": {"Ra": {"Vzz_1e21_V_per_m2": -4.61, "asymmetry": 0.22}, "Cu": {"Vzz_1e21_V_per_m2": -1.21, "asymmetry": 0.33, "Vzz_axis": "along c", "isotope": "63Cu", "quadrupole_coupling_size_MHz": 6.45, "highest_NQR_line_MHz": 3.28}, "Cm": {"Vzz_1e21_V_per_m2": null}, "Se1": {"Vzz_1e21_V_per_m2": -9.44, "asymmetry": 0.99}, "Se2": {"Vzz_1e21_V_per_m2": 9.78, "asymmetry": 0.01}}}, "structure": {"cell": {"a": 4.227, "b": 14.231, "c": 10.803}, "sites": [["Ra", "4c", 0, 0.2559, 0.25], ["Cu", "4c", 0, 0.5347, 0.25], ["Cm", "4a", 0, 0, 0], ["Se", "4c", 0, 0.9364, 0.25], ["Se", "8f", 0, 0.3662, 0.5633]], "relaxed_in": "r²SCAN+rVV10", "starting_structure": "a guess, made by putting other elements into another crystal's structure, with its cell estimated from like compounds, by learned potentials and a fit to DFT's volumes"}, "ground_state": {"method": "r²SCAN+rVV10", "program": "dft", "energy_above_hull_meV_per_atom": 0, "magnetic_order": "antiferromagnetic"}, "notes_on_the_results": {"notes": ["In 10²¹ V/m², Vzz comes out as +6.91 (asymmetry 0.57) at Cm. That isn't given as a value, since the f shell may be partly filled, and this calculation can't be relied on for which of its orbitals are filled.", "By Löwdin's projections, Cu's d orbitals hold 9.80 electrons, and dxy + dx²−y² − (dxz + dyz)/2 − dz² is +0.02, with z along the axis of Vzz. These counts move charge from anions to cations, so they compare only between sites with like neighbours, and to about 0.03 electron. A positive imbalance makes Vzz more positive, but uneven p orbitals, which aren't counted, often outweigh it.", "Where the asymmetry is near 1, Vzz's sign and axis say little.", "The remaining notes are on the crystal's structure and ground state.", "The ground state's band edges weren't searched for again with spin–orbit coupling, so its gap with that may be too wide."]}, "run_times": {"this_property": ["r²SCAN+rVV10 single point with electric field gradients (24 atoms, 72 k-points, spin-polarised): 3.4 min on 16 vCPUs (Intel Xeon).", "r²SCAN+rVV10 single point (24 atoms, 72 k-points, spin-polarised): 3.8 min on 16 vCPUs (Intel Xeon).", "Together these used 1.9 vCPU-hours."]}}